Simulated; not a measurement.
{"formula": "Nb3C2S", "space_group": "P6_3/mmc", "property": "optical response and colour of a metal", "method": {"name": "r²SCAN", "program": "dft", "known_error": "In our tests on 21 metals, its reflectance near 633 nm missed the measured one by 4 percentage points in the median, but by 19 to 28 in copper, TiN and AuAl₂, and in an earlier test by 38 in VN."}, "notes": ["The spectrum is that of independent particles, without local fields or spin–orbit coupling. The free electrons' damping isn't calculated, but taken as 0.1 eV. The transitions between bands are smeared by 0.1 eV, and their lifetimes, which would smooth peaks and dips, are left out.", "A reflectance is a flat surface's at normal incidence, and the colour is that of its mirror reflection in daylight. They and ε are means over polarisations. The film is free-standing and has that mean ε, and the sunlight is AM1.5G. The sphere is far smaller than the wavelength, and a value for a range is a mean over photon energy.", "The lowest plasmon is taken as the first energy at which ε₁ rises through zero with an ε₂ under 2, or under 5 if that zero is sharp. The strongest peak of energy loss can lie far higher. Over 8 eV ε₁ often grazes zero, so the plasmon can be many eV wide, and another zero could have counted. Its energy hasn't been tested against measurement."], "values": {"unscreened_plasma_energy_of_free_electrons_eV": 4.64, "polarisation_of_plasmon_and_onset": "none, as they are those of the mean ε", "lowest_plasmon_eV": 23.2, "interband_onset_eV": null, "reflectance_percent": {"450 nm": 59, "550 nm": 66, "633 nm": 70, "650 nm": 70}, "permittivity_at_633_nm": {"ε1": -15, "ε2": 24}, "interband_ε2": {"0.5 eV": 59, "0.75 eV": 65, "1 eV": 65, "1.25 eV": 55, "1.5 eV": 48, "2 eV": 23, "3 eV": 9.4, "5 eV": 9.3}, "plasmonic_quality_−ε1/ε2_at_633_nm": 0.61, "colour_CIELAB": {"L*": 85, "a*": -1, "b*": 7, "C*": 7}, "sunlight_absorbed_by_an_opaque_piece_percent": 32, "daylight_through_a_10_nm_film_percent": 20, "width_of_hyperbolic_range_eV": 0.0, "absorption_of_a_small_sphere_in_water_um2_per_um3": {"400 to 700 nm": 17, "700 to 1350 nm": 2.7}, "mean_interband_ε2_from_800_to_2500_nm": 58}, "structure": {"cell": {"a": 3.194, "c": 17.262}, "sites": [["Nb", "2a", 0, 0, 0], ["Nb", "4f", "1/3", "2/3", 0.1459], ["C", "4f", "1/3", "2/3", 0.575], ["S", "2b", 0, 0, 0.25]], "relaxed_in": "r²SCAN", "starting_structure": "a calculated one from the Open Quantum Materials Database"}, "ground_state": {"method": "r²SCAN", "program": "dft", "energy_above_hull_meV_per_atom": 69, "magnetic_order": "none"}, "notes_on_the_results": {"notes": ["The free electrons' plasma energy is 4.64 eV (4.6 across c and 4.7 along c). The mean ε₁ first rises through zero at 0.68 eV, but with an ε₂ of 65 that is too damped to count as a plasmon. The lowest zero that is sharp, or has little loss, is the plasmon at 23.20 eV.", "Up to 8 eV, the mean ε₂ of the transitions between bands has a local peak of 10 at 6.8 eV. It is already over 1 at 0.3 eV, the lowest energy that is looked at, so no onset is given. A clear window, in which it stays under 1 just above the plasmon, is looked for only where the plasmon lies under 5 eV.", "At 633 nm, depending on the polarisation, it reflects 71% across c and 68% along c, a contrast of 3 points.", "The absorption of a small sphere of it in water has no strong, clear peak between 0.5 and 5 eV, but rises to 43 μm² per μm³ by 5 eV. The sphere's plasmon needs ε₁ near −3.5 and a small ε₂.", "From 3.07 eV to 3.58 eV, ε₁ is negative for one polarisation and positive for another, and that is the widest of several such stretches. But to count as hyperbolic it has to be larger in size than ε₂ in both, and no such range is 0.05 eV wide. Within that stretch it comes nearest at 3.39 eV, where ε is −1.4 + 8.8i across c and 1.7 + 11i along c."]}, "run_times": {"this_property": ["r²SCAN single point with independent-particle optics (12 atoms, 588 k-points, 136 bands, k·p interpolation between the k-points): 73 s on 4 vCPUs (AMD EPYC)."]}}